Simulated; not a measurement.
{"formula": "K3SbSe4", "space_group": "R3c", "property": "lattice thermal conductivity", "of": {"temperature_K": 600}, "method": {"name": "the phonons' Boltzmann equation with three-phonon, four-phonon and isotope scattering, and wave-like tunnelling between branches, on forces from r²SCAN+rVV10", "program": "The DFT code, phono3py 4.13 and FourPhonon 1.3, with our own scripts for the force constants", "known_error": "In our tests near 300 K, some in PBEsol, crystals that were too anharmonic for this method or had imaginary modes came out at 0.3 to 4 times the measured value."}, "notes": ["An element's sites are numbered in the order in which the structure lists them.", "Wavevectors q are in the reciprocal axes of the conventional cell.", "The values leave out spin–orbit coupling.", "The remaining notes are on the crystal's structure and ground state.", "The gap in r²SCAN+rVV10 is typically 20 to 30% too narrow, by our tests."], "caution": "Some of these results are doubtful; see the notes after them.", "structure": {"cell": {"a": 11.426, "c": 13.335}, "sites": [["K", "18b", 0.0058, 0.4723, 0], ["Sb", "6a", 0, 0, 0.0069], ["Se", "6a", 0, 0, 0.3202], ["Se", "18b", 0.0951, 0.5296, 0.735]], "relaxed_in": "r²SCAN+rVV10", "starting_structure": "a measured one from the Crystallography Open Database"}, "values": {"conductivity_W_per_m_K": null}, "ground_state": {"method": "r²SCAN+rVV10", "program": "dft", "energy_above_hull_meV_per_atom": 0, "magnetic_order": "none"}, "notes_on_the_results": {"notes": ["The conductivity isn't settled, since in displacements as large as thermal motion's at 600 K the cubic forces are 32.1% of the harmonic ones, and we trust force constants of the lattice at rest only up to 30%. The fitted force constants give no imaginary phonon.", "Its phonons' widths are on average 16.7% of their frequencies, counting none as over 100%, where we trust this perturbation theory only up to 8%. Without four-phonon scattering, whose calculated rates are unsure once they are so high, the mean width would be 9.1%. The solution itself came to 0.25 W/(m K), as a mean over directions. That and the figures below may be far off, and count as no values. In our tests, crystals that were too anharmonic mostly came out at 0.4 to 0.9 times their measured conductivities, but CuI at 4 times. The force constants were fitted to the forces in 86 randomly displaced supercells, with Born charges found by perturbation theory with r²SCAN.", "By direction, the solution came to 0.26 W/(m K) in the plane of a and b, and 0.23 along c.", "The heat capacity is 1.31 MJ/(m³ K). In displacements as large as classical thermal motion's, the cubic forces are 32% of the harmonic ones. The strongest bonds set that figure, which says little of a loosely held atom. Over all the modes, most of which carry little heat, the phonons' widths are on average 16.7% of their frequencies, and would be 9.1% without four-phonon scattering. Four-phonon collisions make 47% of the scattering of those that carry the heat.", "Half of the heat is carried by phonons below 35 cm⁻¹, and nine tenths below 118, in a spectrum that reaches 260 and whose widest gap runs from 200 to 243. Half is carried by free paths of over 0.63 nm, in modes that hold 4.0% of the heat capacity. Half is carried by phonons that are faster than 1.1 km/s, and half by those that live longer than 0.62 ps. These medians follow whichever modes still carry the heat, so more scattering can raise them.", "By frequency, in steps of 20 cm⁻¹ from zero, the shares of the heat are 24, 35, 13, 3, 11, 6, 3, 1 and 1%, with 4% above 180. By branch, counted from the lowest at each wavevector, the first 6 carry 17, 20, 9, 6, 9 and 2%, and the other 42 together 37%.", "These are the 8 modes with the largest shares of the heat on this mesh of 375 wavevectors, each with its number of equivalent wavevectors, its frequency, speed and lifetime, and their joint share: branch 2 at q = (1/5, 0, 0), ×6, 11 cm⁻¹, 1.7 km/s, 2.7 ps, 3.1%; branch 1 at q = (1/5, 0, 0), ×6, 9 cm⁻¹, 1.5 km/s, 2.1 ps, 2.0%; branch 3 at q = (1/5, 0, 0), ×6, 16 cm⁻¹, 2.2 km/s, 1.0 ps, 1.9%; branch 2 at q = (0, 0, 1/5), ×2, 8 cm⁻¹, 1.7 km/s, 5.7 ps, 1.5%; branch 1 at q = (0, 0, 1/5), ×2, 8 cm⁻¹, 1.7 km/s, 5.7 ps, 1.5%; branch 2 at q = (0, 1/5, 1/5), ×6, 14 cm⁻¹, 1.8 km/s, 1.5 ps, 1.5%; branch 5 at q = (1/5, 0, 2/5), ×6, 35 cm⁻¹, 2.3 km/s, 1.2 ps, 1.5%; branch 3 at q = (0, 0, 1/5), ×2, 14 cm⁻¹, 2.8 km/s, 1.7 ps, 1.3%. The modes nearest Γ also stand for the longer waves that the mesh misses, so their shares, and those of the lowest frequencies, depend on the mesh. The four-phonon rates are sampled at random, so the lifetime and share of a mode that is scattered mostly that way can be far off.", "It would be 32% higher without four-phonon scattering, the same with one isotope of each element, and 1% lower by relaxation times, which treat every collision as resisting the flow. Tunnelling between modes gives 73% of it, or 0.18 W/(m K), which is left out of the shares of the heat above. Our own correction for the longest sound waves, which phono3py's mesh samples poorly, gives 2% of the conductivity. In grains of 100 nm, whose walls scatter every phonon, it is 0.25 W/(m K), or 100% as much. That includes 0.18 W/(m K) of tunnelling, which was calculated again with the walls' scattering added to the modes' widths. Of the heat in those grains, tunnelling aside, half is carried below 35 cm⁻¹ and nine tenths below 119, and the lowest three branches carry 46%. With tunnelling, the conductivity within such a grain is 0.26 W/(m K) along a, 0.26 along b and 0.23 along c. Tunnelling isn't calculated again for the mean values without four-phonon scattering and with one isotope of each element, but is held at 0.18 W/(m K).", "By the fitted force constants, the lowest optical mode at Γ is 21 cm⁻¹, with 51% of its kinetic energy on K and 45% on Se (29% on Se1 and 16% on Se2); and the lowest mode of the waves that double the cell, at q = (1/2, 0, 1/2), is 20 cm⁻¹, with 50% of its kinetic energy on Se (34% on Se2 and 16% on Se1), 35% on K and 15% on Sb. Under 40 cm⁻¹ the fit can be off by tens of cm⁻¹, and can hide a weak instability. A mode can be low because its atoms are heavy, so these shares needn't show which atom is held most loosely.", "At 600 K its phonons are strongly damped. Heat then also shifts their frequencies, which is left out, and can change the value by a third or more.", "A separate calculation of its harmonic spectrum, by frozen waves, found no imaginary mode at its own wavevectors."]}, "run_times": {"this_property": ["Drawing of randomly displaced supercells: 1 s on 4 vCPUs (AMD EPYC).", "r²SCAN+rVV10 single point, 60 runs: from 18 s (48 atoms, 4 k-points) to 3.5 min (64 atoms, 4 k-points) on 4 vCPUs, summing to 59 min.", "r²SCAN+rVV10 single point, 25 runs: from 7 s (48 atoms, 4 k-points) to 30 s (64 atoms, 2×2×2 k-mesh) on 16 vCPUs, summing to 7.5 min.", "r²SCAN+rVV10 single point, 5 runs (80 atoms, 4 k-points): 3 s each on one H100 GPU, summing to 15 s.", "r²SCAN DFPT permittivity and Born charges with their ground state (16 atoms, 32 k-points, further k-points of its own for the field's response): 18 s on 16 vCPUs (AMD EPYC).", "phono3py and FourPhonon, phonon Boltzmann transport with three-phonon scattering and randomly sampled four-phonon processes, after a fit of force constants to given forces (16 atoms, 375 three-phonon q-points): 3.8 min on 16 vCPUs (AMD EPYC).", "Together these used 7.0 vCPU-hours and 15 s of an H100."]}}